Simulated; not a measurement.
{"formula": "LaScGa2", "space_group": "P4/mmm", "property": "phonon-limited electrical resistivity", "method": {"name": "An attempt at harmonic phonons and their coupling to the electrons by linear response in r²SCAN, without spin–orbit coupling", "program": "dft", "known_error": "In our tests, several metals that have been made had an imaginary phonon in PBEsol, and of the 48 that didn't, three had one in r²SCAN."}, "values": {"resistivity_300K_microohm_cm": null}, "structure": {"cell": {"a": 3.551, "c": 7.118}, "sites": [["La", "1a", 0, 0, 0], ["Sc", "1b", 0, 0, 0.5], ["Ga", "2h", 0.5, 0.5, 0.295]], "relaxed_in": "r²SCAN", "starting_structure": "a calculated one from the Alexandria database"}, "ground_state": {"method": "r²SCAN", "program": "dft", "energy_above_hull_meV_per_atom": 68, "magnetic_order": "none"}, "notes_on_the_results": {"notes": ["No value is given. In r²SCAN it has an imaginary harmonic phonon, of 2.6i meV at q = (0.25, 0.25, 0) in the reciprocal axes of the cell that is given. The crystal may distort, or be held by its atoms' own motion, or the functional may be wrong. A mode this small can also come from too few k-points. In that phonon, Ga has 60% of the atoms' mean square displacement and Sc 32%. That displacement is 100% in the plane of a and b. Of the mean square motion between Ga and its nearest neighbours (Sc and Ga), nearly all is across the bonds."]}, "run_times": {"this_property": ["r²SCAN single point (4 atoms, 100 k-points): 3 s on 4 vCPUs (AMD EPYC).", "r²SCAN relaxation (4 atoms, 432 k-points, 4 steps): 6 s on 4 vCPUs (AMD EPYC).", "r²SCAN relaxation (4 atoms, 2,366 k-points, 3 steps): 8 s on 16 vCPUs (Intel Xeon).", "r²SCAN DFPT electron–phonon coupling with its ground state, Boltzmann resistivity and Eliashberg equations, stopped early after an imaginary phonon (4 atoms, 432 k-points, 16-point q-mesh): 80 s on 16 vCPUs (Intel Xeon).", "Together these used 24 vCPU-minutes."]}}